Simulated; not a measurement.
{"series": "Reduction of Au(III) with only water's ligands, at a net charge of q, to Au(I), with a proton for each electron", "what_changes": "the net charge q, by protons", "about": "These values are gathered from the members' own records, and the series may have further members that aren't given here. A pair of members is compared in the methods that have both. The methods disagree on it if two put it in opposite orders, each by more than any stated margin, and it's otherwise too close to tell if one is within that margin. Signs are counted likewise. A percentage is null where the mean size is within the margin. Agreement between methods doesn't show that they're right.", "quantities": [{"quantity": "standard potential against the hydrogen electrode, in V, with 12 outer waters", "methods_and_checks": ["Single points in def2-TZVPD and SMD water, with any CCSD(T) in a local approximation (DLPNO) and near its basis limit, on B3LYP-D4's structures and vibrations of the lowest forms that a learned potential proposed, at 25 °C. Any CCSD(T) has ωB97M-V's outer waters. All methods share their arrangements, which scatter by about 6 kJ/mol a solute, so small differences between members may be chance. Against 76 potentials that were measured, or follow from measured constants, ωB97M-V's values with 12 outer waters were 0.20 V off on average (34% of their mean size), with a mean error of +0.12. The other methods' average misses were: PBE0-D3(BJ) 0.19, r²SCAN-D4 0.31, CCSD(T) 0.08 (on 12). Between like-charged cases that differ only in the ion or the ligand, the 104 changes were off by 35% of their measured mean size, and 96% of the 83 of 0.2 V or more had the right sign. Within one oxidation state, the 46 changes were off by 14% of their measured mean size, and 100% of the 35 of 0.2 V or more had the right sign. The check of ωB97M-V, whose marks were 0.3 V, 50% and 85%, was passed."], "members": [{"member": "q = +1", "note": "[Au(OH)₂(H₂O)₂]⁺ + 2 H⁺ + 2 e⁻ ⇌ [Au(H₂O)₂]⁺ + 2 H₂O.", "ωB97M-V": 1.32, "PBE0-D3(BJ)": 1.29, "r²SCAN-D4": 1.01, "CCSD(T)": 1.26}, {"member": "q = 0", "note": "[Au(OH)₃(H₂O)] + 2 H⁺ + 2 e⁻ ⇌ [Au(OH)(H₂O)] + 2 H₂O.", "ωB97M-V": 1.25, "PBE0-D3(BJ)": 1.22, "r²SCAN-D4": 0.97, "CCSD(T)": 1.25}, {"member": "q = −1", "note": "[Au(OH)₄]⁻ + 2 H⁺ + 2 e⁻ ⇌ [Au(OH)₂]⁻ + 2 H₂O.", "ωB97M-V": 1.1, "PBE0-D3(BJ)": 1.12, "r²SCAN-D4": 0.84, "CCSD(T)": 1.11}], "agreement": {"margin": 0.05, "all methods": {"on_each_member's_sign": {"agree": 3, "disagree": 0}, "on_each_pair's_order": {"agree": 2, "disagree": 0, "too_close_to_tell": 1}}, "PBE0-D3(BJ) against ωB97M-V": {"on_each_member's_sign": {"agree": 3, "disagree": 0}, "on_each_pair's_order": {"agree": 3, "disagree": 0}, "mean_difference": -0.0133, "mean_absolute_difference_as_percent_of_the_mean_size": 2.2, "mean_absolute_difference_in_changes_between_members_as_percent_of_their_mean_size": 22.7}, "r²SCAN-D4 against ωB97M-V": {"on_each_member's_sign": {"agree": 3, "disagree": 0}, "on_each_pair's_order": {"agree": 2, "disagree": 0, "too_close_to_tell": 1}, "mean_difference": -0.283, "mean_absolute_difference_as_percent_of_the_mean_size": 23.2, "mean_absolute_difference_in_changes_between_members_as_percent_of_their_mean_size": 22.7}, "CCSD(T) against ωB97M-V": {"on_each_member's_sign": {"agree": 3, "disagree": 0}, "on_each_pair's_order": {"agree": 2, "disagree": 0, "too_close_to_tell": 1}, "mean_difference": -0.0167, "mean_absolute_difference_as_percent_of_the_mean_size": 1.9, "mean_absolute_difference_in_changes_between_members_as_percent_of_their_mean_size": 31.8}}}, {"quantity": "standard potential against the hydrogen electrode, in V, with no outer waters", "methods_and_checks": ["Single points in def2-TZVPD and SMD water, with any CCSD(T) in a local approximation (DLPNO) and near its basis limit, on B3LYP-D4's structures and vibrations of the lowest forms that a learned potential proposed, at 25 °C. Each species' form was chosen by ωB97M-V, allowing for outer waters, and so needn't be its lowest without them, or in another method. Against 76 potentials that were measured, or follow from measured constants, ωB97M-V's values with no outer waters were 0.47 V off on average (83% of their mean size), with a mean error of +0.43. The other methods' average misses were: PBE0-D3(BJ) 0.36, r²SCAN-D4 0.27, LC-ωPBE-D3(BJ) 0.44, CCSD(T) 0.29 (on 12). Between like-charged cases that differ only in the ion or the ligand, the 104 changes were off by 29% of their measured mean size, and 99% of the 83 of 0.2 V or more had the right sign. Within one oxidation state, the 46 changes were off by 18% of their measured mean size, and 100% of the 35 of 0.2 V or more had the right sign. The check of ωB97M-V, whose marks were 0.3 V, 50% and 85%, was missed."], "members": [{"member": "q = +1", "note": "[Au(OH)₂(H₂O)₂]⁺ + 2 H⁺ + 2 e⁻ ⇌ [Au(H₂O)₂]⁺ + 2 H₂O.", "ωB97M-V": 1.5, "PBE0-D3(BJ)": 1.42, "r²SCAN-D4": 1.13, "LC-ωPBE-D3(BJ)": 1.45, "CCSD(T)": 1.44}, {"member": "q = 0", "note": "[Au(OH)₃(H₂O)] + 2 H⁺ + 2 e⁻ ⇌ [Au(OH)(H₂O)] + 2 H₂O.", "ωB97M-V": 1.35, "PBE0-D3(BJ)": 1.3, "r²SCAN-D4": 1.04, "LC-ωPBE-D3(BJ)": 1.29, "CCSD(T)": 1.35}, {"member": "q = −1", "note": "[Au(OH)₄]⁻ + 2 H⁺ + 2 e⁻ ⇌ [Au(OH)₂]⁻ + 2 H₂O.", "ωB97M-V": 1.21, "PBE0-D3(BJ)": 1.18, "r²SCAN-D4": 0.93, "LC-ωPBE-D3(BJ)": 1.15, "CCSD(T)": 1.22}], "agreement": {"margin": 0.05, "all methods": {"on_each_member's_sign": {"agree": 3, "disagree": 0}, "on_each_pair's_order": {"agree": 3, "disagree": 0}}, "PBE0-D3(BJ) against ωB97M-V": {"on_each_member's_sign": {"agree": 3, "disagree": 0}, "on_each_pair's_order": {"agree": 3, "disagree": 0}, "mean_difference": -0.0533, "mean_absolute_difference_as_percent_of_the_mean_size": 3.9, "mean_absolute_difference_in_changes_between_members_as_percent_of_their_mean_size": 17.2}, "r²SCAN-D4 against ωB97M-V": {"on_each_member's_sign": {"agree": 3, "disagree": 0}, "on_each_pair's_order": {"agree": 3, "disagree": 0}, "mean_difference": -0.32, "mean_absolute_difference_as_percent_of_the_mean_size": 23.6, "mean_absolute_difference_in_changes_between_members_as_percent_of_their_mean_size": 31.0}, "LC-ωPBE-D3(BJ) against ωB97M-V": {"on_each_member's_sign": {"agree": 3, "disagree": 0}, "on_each_pair's_order": {"agree": 3, "disagree": 0}, "mean_difference": -0.0567, "mean_absolute_difference_as_percent_of_the_mean_size": 4.2, "mean_absolute_difference_in_changes_between_members_as_percent_of_their_mean_size": 3.4}, "CCSD(T) against ωB97M-V": {"on_each_member's_sign": {"agree": 3, "disagree": 0}, "on_each_pair's_order": {"agree": 3, "disagree": 0}, "mean_difference": -0.0167, "mean_absolute_difference_as_percent_of_the_mean_size": 1.7, "mean_absolute_difference_in_changes_between_members_as_percent_of_their_mean_size": 24.1}}}]}